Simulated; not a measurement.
{"formula": "Mg2CuZn", "space_group": "Cmcm", "property": "electric field gradients and quadrupole couplings", "method": {"name": "r²SCAN", "program": "dft", "known_error": "In our tests on 74 crystals, 83 quadrupole couplings of various elements lay typically 10% from the measured ones, and within 25% four times in five, though small ones can be far off."}, "notes": ["The gradients are for atoms at rest. Vzz is the tensor's principal value of largest size. A coupling is the size of eQVzz/h, for the isotope's tabulated quadrupole moment Q (Stone, IAEA, INDC(NDS)-0833, 2021)."], "caution": "Some of these results are doubtful; see the notes after them.", "values": {"sites": {"Mg": {"Vzz_1e21_V_per_m2": -0.68, "asymmetry": 0.44, "isotope": "25Mg", "quadrupole_coupling_size_MHz": 3.28, "highest_NQR_line_MHz": 0.951}, "Cu": {"Vzz_1e21_V_per_m2": -3.69, "asymmetry": 0.76, "Vzz_axis": "at 42° to its shortest bond (to Zn)", "isotope": "63Cu", "quadrupole_coupling_size_MHz": 19.7, "highest_NQR_line_MHz": 10.7}, "Zn": {"Vzz_1e21_V_per_m2": 2.44, "asymmetry": 0.57, "isotope": "67Zn", "quadrupole_coupling_size_MHz": 7.2, "highest_NQR_line_MHz": 2.05}}}, "structure": {"cell": {"a": 8.133, "b": 6.61, "c": 4.95}, "sites": [["Mg", "8g", 0.1883, 0.3428, 0.25], ["Cu", "4a", 0, 0, 0], ["Zn", "4c", 0, 0.6803, 0.25]], "relaxed_in": "r²SCAN", "starting_structure": "a calculated one from the Alexandria database"}, "ground_state": {"method": "r²SCAN", "program": "dft", "energy_above_hull_meV_per_atom": 66, "magnetic_order": "none"}, "notes_on_the_results": {"notes": ["By Löwdin's projections, Cu's d orbitals hold 9.84 electrons, and dxy + dx²−y² − (dxz + dyz)/2 − dz² is +0.03, with z along the axis of Vzz. These counts move charge from anions to cations, so they compare only between sites with like neighbours, and to about 0.03 electron. A positive imbalance makes Vzz more positive, but uneven p orbitals, which aren't counted, often outweigh it.", "At Mg and Zn, a coarser mesh of k-points may change the gradient by up to a quarter, or by 0.04 × 10²¹ V/m² where it is small.", "The remaining notes are on the crystal's structure and ground state.", "Another structure of this formula, one from Alexandria in space group Cmcm too but with its atoms arranged differently, lies 43 meV per atom below the crystal."]}, "run_times": {"this_property": ["r²SCAN single point with electric field gradients, 2 runs (8 atoms): 13 s (1,408 k-points) and 35 s (3,042 k-points) on 16 vCPUs (Intel Xeon).", "r²SCAN single point (8 atoms, 640 k-points): 43 s on 4 vCPUs (Intel Xeon).", "Together these used 16 vCPU-minutes."]}}